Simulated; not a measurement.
{"formula": "BaSm2ZnO5", "space_group": "Pnma", "property": "the electronic and static permittivities, Born charges and optical vibrations at Γ", "method": {"name": "the dielectric response, starting from the crystal as relaxed in r²SCAN+D4", "program": "our DFT code", "run_in": "r²SCAN+D4", "as_run": ["Our DFT code calculated the response to a field by perturbation theory in r²SCAN, and the vibrations at Γ from displacements in r²SCAN+D4, for the relaxed crystal."], "by_quantity": ["birefringence: r²SCAN, of the electrons alone, at long wavelengths; in size", "electronic permittivity: r²SCAN", "refractive index: r²SCAN, of the electrons alone, at long wavelengths"], "in_general": "Perturbation theory gives the electronic permittivity and, except in most magnets, the Born charges. Where it can't take the ground state's functional, another stands in. Harmonic vibrations give the ions' part. Against measurements, r²SCAN's electronic permittivity was typically 5% off (HSE06's 2%), at worst 31% high or 66% low, and the top frequency 3%. Across 120 crystals, r²SCAN's static permittivity was typically 4% off below 20, and 21% above. Our DFT code gives the electrons' response and force constants. A repeat uses VASP. Our own scripts take slopes where runs give only forces or Berry phases, impose symmetry and sum rules, find the modes, and apply Gonze and Lee's formulas.", "caveats": ["Our PAW files hold the 4f electrons of Sm in the core, as those of a trivalent ion, so its 4f moments and levels are left out unless a method treats that shell by name."]}, "notes": ["Our DFT code calculated the response to a field by perturbation theory in r²SCAN, and the vibrations at Γ from displacements in r²SCAN+D4, for the relaxed crystal."], "structure": {"cell": {"a": 12.527, "b": 5.795, "c": 7.185}, "sites": [["Ba", "4c", 0.0986, 0.25, 0.0765], ["Sm", "4c", 0.2073, 0.25, 0.6189], ["Sm", "4c", 0.4251, 0.25, 0.899], ["Zn", "4c", 0.3496, 0.25, 0.309], ["O", "4c", 0.4012, 0.25, 0.5678], ["O", "8d", 0.0652, 0.5066, 0.6696], ["O", "8d", 0.2247, 0.0048, 0.3534]], "relaxed_in": "r²SCAN+D4", "starting_structure": "a measured one from the Crystallography Open Database"}, "values": {"electronic_permittivity": "4.32 (in r²SCAN)", "static_permittivity": 21.1, "refractive_index": "2.078 (in r²SCAN)", "birefringence": "0.028 (in r²SCAN)", "lowest_optical_vibration_at_Γ_in_cm⁻¹": 49, "highest_vibration_at_Γ_without_the_longitudinal_shift_in_cm⁻¹": 592, "highest_vibration_at_Γ_with_the_longitudinal_shift_in_cm⁻¹": 594}, "notes_on_the_results": {"notes": ["Electronic permittivity ε∞, with the ions held: 4.38 along a, 4.31 along b and 4.26 along c, with a mean of 4.32. Well below the gap and above the vibrations, the mean gives a refractive index of 2.078, and the birefringence is 0.028.", "Born charges in e, as means over directions, with their range over an element's sites: Ba +2.78, Sm +3.82 to +3.91, Zn +2.11, O −2.57 to −2.48.", "Static permittivity, with the ions free and the cell held: 19.7 along a, 24.7 along b and 18.8 along c, with a mean of 21.1. Of the 16.7 that the ions add to the mean, 2.42 comes from the vibration at 78 cm⁻¹ (kinetic energy 55% O and 35% Ba), 2.15 from that at 298 cm⁻¹ (80% O) and 1.96 from that at 208 cm⁻¹ (90% O). The lowest vibration that adds 0.1 or more is at 68 cm⁻¹ (76% Ba and 20% Sm), and adds 0.37. The polar vibrations' mean frequency, weighted by what each adds and taken over inverse squares, is 128 cm⁻¹.", "Optical vibrations at Γ, without the longitudinal shift, run from 49 to 592 cm⁻¹, and number 105. The lowest one's kinetic energy is 47% Sm, 26% Ba and 21% O, and the highest one's 99% O. With the field that a long polar wave brings, the highest frequency in any direction is 594 cm⁻¹."]}, "run_times": {"this_calculation": ["Our DFT code, r²SCAN+D4 finite-difference Γ-point phonons with their ground state (36 atoms, 16 k-points): 6.5 min on 16 vCPUs (AMD EPYC).", "Our DFT code, r²SCAN DFPT permittivity and Born charges with their ground state (36 atoms, 16 k-points, 72-point k-mesh for the field's response in a reduced basis): 9.3 min on 16 vCPUs (AMD EPYC).", "Together these used 4.2 vCPU-hours."]}}